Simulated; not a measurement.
{"formula": "Y2Ni3IrSi4", "space_group": "P-4m2", "property": "optical response and colour of a metal", "method": {"name": "r²SCAN", "program": "dft", "known_error": "In our tests on 21 metals, its reflectance near 633 nm missed the measured one by 4 percentage points in the median, but by 19 to 28 in copper, TiN and AuAl₂, and in an earlier test by 38 in VN."}, "notes": ["The spectrum is that of independent particles, without local fields or spin–orbit coupling. The free electrons' damping isn't calculated, but taken as 0.1 eV. The transitions between bands are smeared by 0.1 eV, and their lifetimes, which would smooth peaks and dips, are left out.", "A reflectance is a flat surface's at normal incidence, and the colour is that of its mirror reflection in daylight. They and ε are means over polarisations. The film is free-standing and has that mean ε, and the sunlight is AM1.5G. The sphere is far smaller than the wavelength, and a value for a range is a mean over photon energy.", "The lowest plasmon is taken as the first energy at which ε₁ rises through zero with an ε₂ under 2, or under 5 if that zero is sharp. The strongest peak of energy loss can lie far higher. Over 8 eV ε₁ often grazes zero, so the plasmon can be many eV wide, and another zero could have counted. Its energy hasn't been tested against measurement."], "values": {"unscreened_plasma_energy_of_free_electrons_eV": 4.53, "least_unscreened_plasma_energy_over_polarisations_eV": 3.79, "polarisation_of_plasmon_and_onset": "across c", "lowest_plasmon_eV": 18.22, "interband_onset_eV": null, "reflectance_percent": {"450 nm": 45, "550 nm": 46, "633 nm": 52, "650 nm": 52}, "permittivity_at_633_nm": {"ε1": -0.65, "ε2": 16}, "interband_ε2": {"0.5 eV": 32, "0.75 eV": 27, "1 eV": 26, "1.25 eV": 22, "1.5 eV": 19, "2 eV": 15, "3 eV": 12, "5 eV": 8.1}, "plasmonic_quality_−ε1/ε2_at_633_nm": 0.04, "colour_CIELAB": {"L*": 74, "a*": 2, "b*": 3, "C*": 3}, "sunlight_absorbed_by_an_opaque_piece_percent": 45, "daylight_through_a_10_nm_film_percent": 30, "width_of_hyperbolic_range_eV": 0.0, "absorption_of_a_small_sphere_in_water_um2_per_um3": {"400 to 700 nm": 17, "700 to 1350 nm": 6.8}, "mean_interband_ε2_from_800_to_2500_nm": 25}, "structure": {"cell": {"a": 3.931, "c": 9.707}, "sites": [["Y", "2g", 0, 0.5, 0.259], ["Ni", "1a", 0, 0, 0], ["Ni", "2g", 0, 0.5, 0.6237], ["Ir", "1b", 0.5, 0.5, 0], ["Si", "1c", 0.5, 0.5, 0.5], ["Si", "1d", 0, 0, 0.5], ["Si", "2g", 0, 0.5, 0.8611]], "relaxed_in": "r²SCAN", "starting_structure": "a calculated one from the Alexandria database"}, "ground_state": {"method": "r²SCAN", "program": "dft", "energy_above_hull_meV_per_atom": 0, "magnetic_order": "none"}, "notes_on_the_results": {"notes": ["The free electrons' plasma energy is 4.53 eV (4.9 across c and 3.8 along c). The plasmon is given for light polarised across c, where the crystal conducts best. That polarisation's ε₁ first rises through zero at 1.60 eV, but with an ε₂ of 16 that is too damped to count as a plasmon. The lowest zero that is sharp, or has little loss, is the plasmon at 18.22 eV.", "For light polarised across c, the ε₂ of the transitions between bands is already over 1 at 0.3 eV, the lowest energy that is looked at, so no onset is given. A clear window, in which it stays under 1 just above the plasmon, is looked for only where the plasmon lies under 5 eV.", "At 633 nm, by axis, ε is 1.9 + 17i across c and −5.8 + 16i along c. Depending on the polarisation, it reflects 49% across c and 58% along c, a contrast of 9 points.", "The absorption of a small sphere of it in water has no strong, clear peak between 0.5 and 5 eV, but rises to 49 μm² per μm³ by 5 eV. The sphere's plasmon needs ε₁ near −3.5 and a small ε₂.", "From 1.61 eV to 2.17 eV, ε₁ is negative for one polarisation and positive for another, and that is the widest of several such stretches. But to count as hyperbolic it has to be larger in size than ε₂ in both, and no such range is 0.05 eV wide. Within that stretch it comes nearest at 1.84 eV, where ε is 2.5 + 16i across c and −4.3 + 19i along c."]}, "run_times": {"this_property": ["r²SCAN single point with independent-particle optics (10 atoms, 384 k-points, 192-point k-mesh for the optics, 133 bands, k·p interpolation between the k-points): 95 s on 4 vCPUs (AMD EPYC)."]}}